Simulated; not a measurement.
{"formula": "CdAl2S4", "space_group": "I-4", "property": "refractive index and optical absorption", "method": {"name": "r²SCAN by independent particles, moved to HSE06's gap, without excitons, local fields, phonons or spin–orbit coupling", "program": "dft", "known_error": "In our tests on 54 crystals with direct gaps over 1.2 eV, it missed the refractive index measured below the gap by 3% on average, while Abbe numbers were about a quarter too high, and absorption near the edge was often only half the measured."}, "notes": ["The onsets share the error of HSE06's gap. In our tests on 150 semiconductors to which it gave 1 to 4 eV, HSE06 missed the measured gap by 0.3 eV on average, and was up to about 1 eV too narrow in ionic ones.", "The remaining notes are on the crystal's structure and ground state.", "The gap in r²SCAN is typically 20 to 30% too narrow, by our tests."], "values": {"refractive_index_at_long_wavelengths": 2.17, "electronic_permittivity": 4.69, "refractive_index_at_589_nm": 2.24, "refractive_index_at_589_nm_by_polarisation": {"across c": 2.25, "along c": 2.23}, "birefringence_at_long_wavelengths": 0.023, "birefringence_at_589_nm": 0.025, "abbe_number": 22, "onset_of_direct_absorption_at_1_per_μm_eV": 4.05, "onset_above_band_gap_eV": 0.11, "onset_of_direct_absorption_at_10_per_μm_eV": 4.87, "direct_absorption_at_589_nm_per_μm": 0, "efficiency_of_an_ideal_solar_cell_0.5_μm_thick_by_direct_absorption_percent": 0.0}, "structure": {"cell": {"a": 5.597, "c": 10.163}, "sites": [["Cd", "2a", 0, 0, 0], ["Al", "2b", 0, 0, 0.5], ["Al", "2c", 0, 0.5, 0.25], ["S", "8g", 0.2361, 0.2202, 0.6339]], "relaxed_in": "r²SCAN", "starting_structure": "a measured one from the Crystallography Open Database"}, "measured": ["The measured optical gap is 3.94 eV, assuming a direct transition, at 85 K, from optical transmittance and reflectance, on a single crystal, taken here to be of the form with space group I-4 (Krauss et al., Crystal Research and Technology, 1997).", "A measured optical gap includes the effect of vibrations, which usually narrow it, by as much as 1 eV in the widest gaps. The exciton's binding lowers it too, and only some calculations include that. It can lie above a calculated one where the gap is indirect or forbidden, or where it is read from a Tauc plot, which depends on the kind of transition that is assumed."], "ground_state": {"method": "r²SCAN", "program": "dft", "energy_above_hull_meV_per_atom": 0, "magnetic_order": "none"}, "notes_on_the_results": {"notes": ["Every transition is moved up by 0.55 eV, which makes the least direct gap 4.00 eV, as in HSE06. The band gap in HSE06 is 3.94 eV, and without phonons nothing is absorbed between the two.", "The transition across r²SCAN's least direct gap, at Γ, is allowed: its Kane energy 2|p|²/m is 2.68 eV, as a mean over polarisations (0.00 across c and 8.1 along c). Another strong transition lies only 0.05 eV higher, and isn't counted.", "The polarisations' onsets lie close together: their spread, from where one reaches 1 per μm to where all do, is 0.05 eV.", "Up to 11 eV, the mean ε₂, smoothed, has a peak of 9.3 at 7.1 eV.", "The remaining notes are on the crystal's structure and ground state.", "An estimate puts this formula's other structure higher. It rests on a stored DFT result in the DFT code's r²SCAN+rVV10, shifted by a fit to the scale of the DFT code's r²SCAN. Only the shift depends on a structure that a learned potential relaxed."]}, "run_times": {"this_property": ["HSE06 single point with band energies (7 atoms, 32 k-points, bands at 3 k-points): 9 s on 16 vCPUs (AMD EPYC).", "r²SCAN single point with independent-particle optics, 2 runs (7 atoms, 5×5×5 k-mesh): 9 s (1 k-point for the optics, 15 empty bands) and 63 s (31 empty bands) on 4 vCPUs (AMD EPYC).", "Together these used 7.2 vCPU-minutes."]}}